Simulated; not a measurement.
{"formula": "Zr5AlSn2", "space_group": "I4/mcm", "property": "a calculation that gave no result", "of": {"calculation": "magnetocrystalline anisotropy", "settings": {"functional": "r2SCAN", "self-consistent": false}}, "method": {"name": "magnetocrystalline anisotropy, for the crystal as relaxed in r²SCAN", "program": "dft"}, "caution": "The crystal's structure or ground state is in some doubt; see the notes after the results.", "structure": {"cell": {"a": 11.233, "c": 5.537}, "sites": [["Zr", "4b", 0, 0.5, 0.25], ["Zr", "16k", 0.077, 0.2146, 0], ["Al", "4a", 0, 0, 0.25], ["Sn", "8h", 0.1637, 0.6637, 0]], "relaxed_in": "r²SCAN", "starting_structure": "a calculated one from the Materials Cloud three-dimensional crystals database, as copied in the data set Massive Atomic Diversity"}, "ground_state": {"method": "r²SCAN", "program": "dft", "energy_above_hull_meV_per_atom": 0, "magnetic_order": "ferromagnetic", "kind_of_order_is_decided_in_this_method": false}, "notes_on_the_results": {"notes": ["The anisotropy is not settled, since the spins' response to spin–orbit coupling could not be solved.", "The remaining notes are on the crystal's structure and ground state.", "The magnetic order is undecided, since the lowest states are too close to rank with confidence. DFT often gives a metal weak moments that the real one lacks, so this one's may not be real."]}, "run_times": {"this_calculation": ["r²SCAN single point with force-theorem magnetic anisotropy, stopped by an error (16 atoms, 192 k-points, spin-polarised): 87 s on 16 vCPUs (AMD EPYC)."]}}